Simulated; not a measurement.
{"formula": "CaMgBi2", "space_group": "I4/mmm", "property": "orbital make-up of the electronic states", "method": {"name": "r²SCAN+rVV10, with Löwdin's projections of the states", "program": "our DFT code", "known_error": "In our tests on 61 crystals, our DFT code and VASP agreed within 0.05 eV on a centre and 1 point on a share nine times in ten, but another choice of orbitals often changes a share by 10 to 60% of itself, and typically moves a centre by 0.1 eV, or by 0.3 for an early metal's d and 0.7 for a metal's p."}, "notes": ["Our DFT code projects the states on free atoms' orbitals, made orthogonal by Löwdin's method, and our own script averages over energy, so counts and shares are approximate.", "A shell's centre is the mean energy of the middle 80% of its filled states, over all its element's atoms, and its marks are the means around their 10% and 90% points. Its count includes its share of the bonds, so a formally empty shell has one too.", "Energies are from the Fermi level, and states are counted down to −17 eV. A shell may have gaps between its marks, so its centre is a mean and needn't be a level. Weight in a distant band can pull a mark far out, and the centre too.", "Densities of states are of both spins, and are converged to about 5%, except beside narrow peaks and in dips. Those at the Fermi level are averaged over about 0.1 eV, so beside a steep edge they take in its tail.", "The rest of the states lies in shells that aren't named, such as most elements' outer s, or in no orbital, as between the atoms. Most metals' empty p shells aren't projected on, so their neighbours' counts and shares take in part of that weight.", "The empty d shell of Ca is projected on for the shares, and not for the counts.", "The d shell of Ca is wide enough to take in part of the neighbours' states, so its weight at the Fermi level can be too high.", "These states are calculated without spin–orbit coupling, which would split Bi 6p."], "values": {"filled_shells": {"Bi 6s": {"electrons_per_atom": 1.9, "centre_eV": -10.87, "lower_mark_eV": -12.0, "upper_mark_eV": -7.4}, "Bi 6p": {"electrons_per_atom": 4.2, "centre_eV": -2.4, "lower_mark_eV": -4.5, "upper_mark_eV": -0.8}}, "states_at_the_fermi_level_per_eV_per_atom": 0.23, "mean_states_per_eV_per_atom_in_ranges_from_the_fermi_level": {"−1.5 to 0 eV": 0.47, "−0.3 to 0 eV": 0.17, "0 to 0.3 eV": 0.14, "0 to 1.5 eV": 0.25}, "shares_at_the_fermi_level_percent": {"Bi 6p": 65, "Ca 3d": 29, "Bi 6s": 3, "the rest": 3}, "states_at_the_fermi_level_per_eV_per_atom_of_its_element": {"Ca 3d": 0.27, "Bi 6s": 0.013, "Bi 6p": 0.3}}, "structure": {"cell": {"a": 4.533, "c": 22.905}, "sites": [["Ca", "4e", 0, 0, 0.1098], ["Mg", "4d", 0, 0.5, 0.25], ["Bi", "4c", 0, 0.5, 0], ["Bi", "4e", 0, 0, 0.3337]], "relaxed_in": "r²SCAN+rVV10", "starting_structure": "a calculated one from the Alexandria database"}, "ground_state": {"method": "r²SCAN+rVV10", "program": "our DFT code", "energy_above_hull_meV_per_atom": 37, "magnetic_order": "none"}, "notes_on_the_results": {"notes": ["Within 1.5 eV of the Fermi level the density of states, per eV and atom and averaged over about 0.1 eV, is highest (0.93) at the lower end of that range. Within 1.5 eV of the Fermi level it is lowest (0.12) at +0.45 eV."]}, "run_times": {"this_property": ["Our DFT code, r²SCAN+rVV10 single point with density of states, 2 runs (8 atoms, 8×8×8 k-mesh, 15×15×15 k-mesh for the density of states): 21 to 26 s each on 16 vCPUs (AMD EPYC).", "Of these, the runs added for the analysis of the shells (methods run: r²SCAN+rVV10) used 5.6 vCPU-minutes.", "Of these, the runs added for the analysis of the Fermi level (methods run: r²SCAN+rVV10) used 6.9 vCPU-minutes.", "A calculation may also rest on runs that weren't added for it."]}}